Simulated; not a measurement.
{"formula": "Ca5As4", "space_group": "Cmce", "property": "Seebeck coefficient against doping and temperature", "of": {"carriers": "electrons"}, "method": {"name": "Boltzmann equation at a constant relaxation time, on r²SCAN's bands with spin–orbit coupling and without rVV10", "program": "The DFT code and BoltzTraP2 26.3.1", "known_error": "In our tests on 18 doped crystals with gaps under 1 eV in r²SCAN, it missed 76 measured coefficients by 24 μV/K in the median, and nine in ten by under 100."}, "notes": ["BoltzTraP2 interpolated the bands from 429 k-points that symmetry leaves distinct, and misses further points near the edges by about 2 meV.", "Each mass is that of one parabolic band with as many electrons and the same conductivity or Seebeck coefficient. Those are of the electrons alone, and count the undoped crystal's own among them.", "While one sign of carrier conducts, the coefficient depends on how the relaxation time changes with energy, and not on its length. The second set of values has scattering in proportion to the density of states, which in doped crystals missed measurements by more, nearly always falling short, and sometimes had the wrong sign.", "The highest power factor is sought among the dopings of 10¹⁷ to 10²¹ per cm³ that give the coefficient the carriers' own sign, and leave the Fermi level within 0.5 eV of the gap.", "Doping only moves the Fermi level in the static crystal's bands, which is crude at 10²¹ per cm³. Phonon drag and polarons are left out, and whether the crystal can be so doped or so heated isn't calculated."], "caution": "Some of these results are doubtful; see the notes after them.", "values": {"net_doping_per_cm3": [1e+18, 1e+19, 1e+20, 1e+21], "seebeck_coefficient_microvolt_per_K": {"300 K": [-708, -510, -314, -122], "600 K": [-162, -496, -359, -157], "900 K": [-83, -166, -347, -174]}, "seebeck_coefficient_with_scattering_by_density_of_states_microvolt_per_K": {"300 K": [-662, -467, -281, -143], "600 K": [311, -192, -366, -178], "900 K": [186, 149, -248, -198]}, "seebeck_coefficient_by_axis_microvolt_per_K": {"a": {"300 K": [-618, -420, -222, -21], "600 K": [263, -237, -271, -73], "900 K": [241, 208, -157, -104]}, "b": {"300 K": [-719, -521, -324, -127], "600 K": [-218, -511, -365, -161], "900 K": [-129, -209, -356, -178]}, "c": {"300 K": [-703, -505, -310, -119], "600 K": [-145, -490, -356, -154], "900 K": [-65, -149, -343, -172]}}, "conductivity_over_relaxation_time_1e18_per_ohm_m_s": {"300 K": [0.033, 0.33, 3.2, 31], "600 K": [0.15, 0.33, 3.0, 29], "900 K": [1.1, 1.1, 3.0, 27]}, "conductivity_over_relaxation_time_by_axis_1e18_per_ohm_m_s": {"a": {"300 K": [0.0024, 0.024, 0.22, 0.95], "600 K": [0.015, 0.014, 0.1, 0.63], "900 K": [0.095, 0.082, 0.085, 0.48]}, "b": {"300 K": [0.042, 0.42, 4.2, 42], "600 K": [0.18, 0.45, 4.1, 41], "900 K": [1.3, 1.4, 4.2, 39]}, "c": {"300 K": [0.054, 0.54, 5.3, 49], "600 K": [0.24, 0.53, 4.8, 45], "900 K": [1.7, 1.8, 4.7, 42]}}, "undoped_seebeck_coefficient_microvolt_per_K": {"300 K": -4, "600 K": -49, "900 K": -74}, "undoped_seebeck_coefficient_with_scattering_by_density_of_states_microvolt_per_K": {"300 K": 727, "600 K": 339, "900 K": 190}, "undoped_seebeck_coefficient_by_axis_microvolt_per_K": {"a": {"300 K": 491, "600 K": 310, "900 K": 244}, "b": {"300 K": -78, "600 K": -106, "900 K": -120}, "c": {"300 K": 0, "600 K": -32, "900 K": -55}}, "undoped_conductivity_over_relaxation_time_1e18_per_ohm_m_s": {"300 K": 0.00055, "600 K": 0.14, "900 K": 1.0}, "undoped_conductivity_over_relaxation_time_by_axis_1e18_per_ohm_m_s": {"a": {"300 K": 9e-05, "600 K": 0.017, "900 K": 0.097}, "b": {"300 K": 0.00066, "600 K": 0.18, "900 K": 1.3}, "c": {"300 K": 0.00091, "600 K": 0.23, "900 K": 1.7}}, "undoped_carriers_of_each_sign_per_cm3": {"300 K": 7400000000000000.0, "600 K": 2.2e+18, "900 K": 1.8e+19}, "fermi_level_above_the_conduction_band_bottom_eV": {"300 K": [-0.14, -0.08, -0.02, 0.06], "600 K": [-0.29, -0.22, -0.1, 0.04], "900 K": [-0.32, -0.3, -0.19, 0.01]}, "conductivity_mass_in_electron_masses": {"300 K": [0.86, 0.86, 0.87, 0.92], "600 K": [0.94, 0.94, 0.94, 0.97], "900 K": [1.0, 1.0, 1.0, 1.0]}, "seebeck_mass_in_electron_masses": {"300 K": [5.3, 5.3, 5.3, 4.6], "600 K": [3.9, 3.9, 3.8, 3.3], "900 K": [3.0, 3.0, 2.9, 2.6]}, "highest_power_factor_over_relaxation_time_1e10_W_per_m_K2_s": {"300 K": 51, "600 K": 74, "900 K": 83}, "doping_at_that_power_factor_per_cm3": {"300 K": 6e+20, "600 K": 7e+20, "900 K": 9e+20}, "seebeck_coefficient_at_that_power_factor_microvolt_per_K": {"300 K": -170, "600 K": -185, "900 K": -188}, "gap_of_these_bands_eV": 0.48}, "structure": {"cell": {"a": 15.214, "b": 7.676, "c": 7.705}, "sites": [["Ca", "4a", 0, 0, 0], ["Ca", "16g", 0.1469, 0.1686, 0.3364], ["As", "8d", 0.1971, 0, 0], ["As", "8f", 0, 0.1155, 0.6155]], "relaxed_in": "r²SCAN+rVV10", "starting_structure": "a calculated one from the Open Quantum Materials Database"}, "ground_state": {"method": "r²SCAN+rVV10", "program": "dft", "energy_above_hull_meV_per_atom": 0, "magnetic_order": "none"}, "notes_on_the_results": {"notes": ["The undoped crystal's own electrons and holes change the coefficient by 10 μV/K or more up to 10¹⁹ per cm³ at 600 K and up to 10²⁰ at 900 K, and the second set's often at heavier doping and lower temperature too. Those values hang on the gap, and on giving electrons and holes the same relaxation time. r²SCAN usually makes a gap too narrow. HSE06 gives these bands a gap of 0.80 eV.", "The bands have a gap of 0.48 eV, against a gap of 0.48 eV without spin–orbit coupling.", "Within 0.3 eV of their bottom, the conduction bands have minima at the zone-boundary point k = (0, 0, 0.5) (one valley, shared by 2 bands), at a point near k = (0.12, 0.48, 0) (2 valleys, 0.01 eV higher) and at the zone-boundary point k = (0.5, 0.5, 0) (2 valleys, 0.05 eV higher). Here k is in the reciprocal axes of the conventional cell. Valleys with a barrier of under 15 meV between them count as one.", "The undoped values hang on the gap, and the coefficient above all on the assumption that electrons and holes have the same relaxation time. At 300, 600 and 900 K the two sets disagree even in its sign, so the bands alone don't settle it. At 300 K they hold only for a perfect crystal, since a real one's defects can outnumber so few carriers.", "The values without an axis are for grains of all orientations side by side. It can conduct under 5% as well along a as it does at best, so the coefficient there is of little use, and a few carriers of the other sign can set it.", "The remaining notes are on the crystal's structure and ground state.", "In r²SCAN+rVV10, a gap as narrow as this crystal's is often half the real one, or less."]}, "run_times": {"this_property": ["r²SCAN single point, 2 runs (18 atoms): 11 s (3×3×3 k-mesh) and 23 s (90 k-points) on 4 vCPUs (AMD EPYC).", "r²SCAN single point with band energies, 3 runs (18 atoms, 48 k-points): from 14 s (bands at 33 k-points) to 21 s (bands at 78 k-points) on 16 vCPUs (AMD EPYC), summing to 52 s.", "r²SCAN single point with band energies, 2 runs (18 atoms, 48 k-points): 21 s (bands at 7 k-points) and 24 s (bands at 12 k-points) on 4 vCPUs (AMD EPYC).", "r²SCAN+SOC single point with band energies, 5 runs (18 atoms, 48 k-points): from 88 s (bands at 24 k-points) to 3.0 min (bands at 129 k-points) on 16 vCPUs (Intel Xeon), summing to 12 min.", "BoltzTraP2, band interpolation and Boltzmann transport (18 atoms, 10 bands, 429 irreducible k-points): 11 s on 4 vCPUs (AMD EPYC).", "BoltzTraP2, band interpolation and search for valleys (18 atoms, 10 bands, 429 irreducible k-points): 8 s on 4 vCPUs (AMD EPYC).", "Together these used 3.4 vCPU-hours."]}}